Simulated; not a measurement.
{"formula": "HfFeGe", "space_group": "Pnma", "property": "magnetic ground state among collinear orders", "method": {"name": "r²SCAN", "program": "dft", "known_error": "On metals of V to Ni other than oxides and halides in our tests, it told rightly whether a magnet has a net moment or is an antiferromagnet in 82 of 96, made strong magnets' net moments 14% too large on average, and gave moments to 13 of 22 that have no magnetic order. Its competing phases and elements may have used any of our builds. Put on one zero, their energies agreed within 0.13 meV per atom in nine of ten, but about one magnetic run in fifty ended in another state."}, "notes": ["The moments are spins alone, and a site's is that within a sphere whose radius is about 0.4 of its atom's shortest bond.", "The values with spin–orbit coupling rest on a further run, with no atom moved and the spins started along c. All the others leave it out.", "Moments that are too large can reverse the polarisation's sign, as they do in iron.", "In our tests r²SCAN made most magnetic metals' net moments too large, a few by over half. A weak moment can be several times too large, and even a large one may not be real."], "caution": "Some of these results are doubtful; see the notes after them.", "values": {"magnetic_order": "ferromagnetic", "kind_of_order_is_decided_in_this_method": true, "net_moment_μB_per_formula_unit": 2.06, "magnetisation_T": 0.51, "site_moments_μB": {"Hf": -0.14, "Fe": 2.44}, "spin_polarisation_at_fermi_level_percent": -20, "with_spin_orbit": {"sizes_of_spin_moments_μB": {"Fe": 2.43}, "net_spin_moment_μB_per_formula_unit": 2.05}, "without_it_on_the_same_k_points": {"sizes_of_spin_moments_μB": {"Fe": 2.43}, "net_spin_moment_μB_per_formula_unit": 2.04}, "list_of_orders": [{"order": "parallel spins", "energy_meV_per_magnetic_atom": 0}, {"order": "spins opposed in none of the Fe–Fe pairs at 2.65 Å, all at 4.45 Å and all at 5.78 Å", "energy_meV_per_magnetic_atom": 42}, {"order": "spins opposed in none of the Fe–Fe pairs at 2.65 Å, half at 4.45 Å and half at 5.78 Å", "energy_meV_per_magnetic_atom": 57}, {"order": "spins opposed in half of the Fe–Fe pairs at 2.65 Å, all at 4.45 Å and none at 5.78 Å", "energy_meV_per_magnetic_atom": 170}, {"order": "spins opposed in all of the Fe–Fe pairs at 2.65 Å, all at 4.45 Å and all at 5.78 Å", "energy_meV_per_magnetic_atom": 209}]}, "structure": {"cell": {"a": 6.61, "b": 3.69, "c": 7.728}, "sites": [["Hf", "4c", -0.042, 0.25, 0.176], ["Fe", "4c", 0.3731, 0.25, 0.9428], ["Ge", "4c", 0.2454, 0.25, 0.6305]], "relaxed_in": "r²SCAN", "starting_structure": "a calculated one from the Alexandria database"}, "ground_state": {"method": "r²SCAN", "program": "dft", "energy_above_hull_meV_per_atom": 0}, "notes_on_the_results": {"notes": ["By their coarse meshes of k-points, the list's energies can be several meV off.", "The polarisation is averaged over about 0.1 eV, and is negative since it favours the minority spin.", "This is the lowest state found from 18 collinear starts. The list's distances and energies, per Fe, are from rougher runs with fewer k-points, on the structure relaxed from parallel spins. With the two compared states relaxed and with the full k-points, the best other state lies 41 meV per Fe higher. The list leaves out further states, from +172 up."]}}